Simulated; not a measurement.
{"material": "amorphous SiO₂/largely crystalline HfO₂ with an oxide layer of 50% Li and 50% Ta", "family": "dipole layers between amorphous silica and largely crystalline hafnia", "design": {"dopant": "Li", "codopant": "Ta", "share": 50}, "added_cations_1e14_per_cm2": {"Li": 3.63, "Ta": 3.63}, "method": "Learned potentials made this structure. NEP89 quenched the two films, and PET-MAD relaxed them, and then, with every mass set to 25 u, melted the middle of the stack at 5000 K, held it at 3200 K for 4.5 ps, cooled it to 1400 K in 9 ps and then to 100 K, and relaxed it. r²SCAN at 500 eV (PAW, Γ point, dipole correction) then relaxed it for up to 12 steps, towards 0.12 eV/Å. Atoms tagged 0 stayed where the potentials put them, and those tagged 2 moved as one body. The undoped stacks' and crystalline oxides' values were calculated beforehand in the DFT code, with the same PAW files. A threshold shift is the vacuum step of a blank, which is the same stack with a layer of HfO₂, less this stack's.", "check_against_measurements": "This method missed its check: for six elements, differences between mean shifts were 0.32 V off, where 0.25 was allowed and predicting no change gives 0.44. That supports a large change's direction, and not its size. The other quantities are unchecked. No measured shift was compared for Li.", "limits": "There is no silicon channel, gate metal or fixed charge, and the layer was put at the interface by hand. The potentials have no explicit long-range electrostatics. PET-MAD's energies favour large dipoles more than r²SCAN's do, so it probably exaggerates differences between layers. The slab's free faces can set its gap. The melt's height is fixed by an assumed volume for each oxide, which the added thickness mostly repeats.", "note": "This is one small glass. Its step scatters from glass to glass by 0.6 to 1.2 V, depending on the layer, so only the mean of many is a prediction. A state's shares are as the DFT code divides it among the atoms, and another division would give other shares.", "zero_of_the_shifts": "The blank only adds HfO₂ to HfO₂, which should shift nothing, yet its vacuum step lies 0.26 ± 0.05 V from that of the stack with no layer, for an unknown cause. So the zero of these shifts is unsure by about that much, and those from the blank were mostly more negative than the measured ones.", "threshold_shift_of_all_cells_V": {"mean": -0.584, "standard_error": 0.069, "cells": 128, "mean_from_the_stack_with_no_layer": -0.319}, "r2SCAN": {"vacuum_step_hafnia_less_silica_eV": -1.24, "slab_gap_eV": 3.766, "highest_filled_state_shares": {"O": 0.94, "Si": 0.0, "Hf": 0.06, "Ta": 0.0, "Li": 0.0}, "lowest_empty_state_shares": {"O": 0.37, "Si": 0.0, "Hf": 0.13, "Ta": 0.49, "Li": 0.0}, "threshold_shift_V": 0.138, "largest_force_left_eV_per_angstrom": 0.072, "dopants": {"Li": {"effective_coordination_number": 3.13, "oxygen_bond_angstrom": 1.956, "share_of_its_oxygens_on_Si": 0.42, "share_of_its_oxygens_on_Hf": 0.58}, "Ta": {"effective_coordination_number": 5.02, "oxygen_bond_angstrom": 1.957, "share_of_its_oxygens_on_Si": 0.19, "share_of_its_oxygens_on_Hf": 0.76}}, "Si_O_Si_bridges": 44, "oxygens_on_one_Si": 8, "O_O_bonds": 0}, "structure_from_the_learned_potentials": {"cell_angstrom": [10.5, 10.5, 28.0], "elements": "O Si O Si O O Si Si O Si O Si O O O O Si O O O O Si Si O O O Si O O O O O Si O O O O Si O O O O Si O O Si Si Si O O O Si O O Si O O O O O O Si Si O O O O O Si Si Si Si O O O O O Hf O Hf O Hf O O O O Hf O O O Hf O O O Hf Hf O O O O O Hf O O O Hf O O O O O Hf Hf Hf Hf Hf Hf O O Hf O O O O Hf Hf O Hf O O Hf O Hf O O O O Hf Hf Hf O O O O Ta O Li O O O O Ta O Li Li Ta O O O O O Li O Ta", "tags": "11000111100000111010100001100110101010001001010000001100100111111111110012121112111122121221121111122122122212211212212221221212222211112212121111111111111111111111", "positions_angstrom": [[0.16, 9.198, 12.5], [6.204, 2.336, 10.891], [5.775, 4.204, 5.365], [0.482, 7.724, 6.008], [7.397, 4.171, 7.375], [2.937, 3.643, 9.771], [5.43, 9.971, 10.912], [2.409, 6.766, 12.024], [5.16, 3.538, 11.385], [7.151, 4.893, 5.928], [1.87, 5.605, 8.244], [2.647, 4.184, 8.254], [4.549, 8.046, 6.266], [10.038, 4.964, 7.24], [6.722, 2.575, 9.397], [7.536, 5.084, 9.686], [6.718, 6.48, 9.484], [0.224, 9.252, 5.464], [7.893, 7.552, 9.174], [6.677, 8.81, 7.379], [5.238, 1.067, 11.052], [1.114, 0.074, 5.917], [10.056, 5.0, 5.609], [2.691, 8.866, 8.169], [0.391, 0.531, 7.285], [0.983, 6.555, 12.77], [2.387, 1.67, 13.339], [0.072, 7.45, 7.584], [1.223, 1.496, 5.136], [10.122, 5.828, 9.738], [10.332, 1.204, 11.864], [8.544, 4.627, 5.104], [2.601, 8.928, 9.797], [0.797, 4.043, 5.128], [2.214, 0.33, 12.479], [3.434, 2.932, 5.42], [6.72, 9.818, 9.895], [5.918, 7.465, 6.897], [4.088, 4.281, 7.519], [10.306, 6.548, 5.126], [3.415, 7.576, 12.999], [8.363, 1.619, 7.47], [0.286, 5.98, 8.264], [9.559, 3.576, 10.838], [2.669, 10.062, 5.97], [7.382, 6.86, 12.382], [9.507, 0.617, 8.092], [7.537, 9.067, 8.725], [5.611, 6.534, 8.19], [2.092, 7.518, 5.956], [8.942, 9.605, 8.197], [4.738, 3.371, 6.322], [7.671, 2.014, 11.607], [9.524, 1.25, 9.58], [7.131, 2.637, 7.86], [1.788, 3.089, 7.382], [8.496, 5.64, 11.982], [5.706, 2.26, 7.093], [6.842, 6.506, 5.96], [3.213, 5.362, 11.729], [4.093, 9.381, 10.254], [9.215, 1.983, 10.984], [3.507, 3.846, 11.285], [6.351, 6.91, 11.031], [2.642, 2.945, 12.339], [2.278, 7.531, 10.568], [5.681, 9.401, 12.404], [1.399, 9.966, 10.234], [0.844, 10.409, 11.718], [8.931, 5.033, 10.51], [1.808, 2.898, 5.744], [3.081, 8.616, 6.604], [2.817, 3.571, 15.772], [2.238, 9.053, 22.892], [2.222, 2.706, 19.2], [5.738, 9.051, 22.888], [6.452, 8.762, 15.322], [0.305, 6.748, 18.772], [7.5, 9.866, 17.448], [3.988, 2.654, 22.454], [2.202, 0.121, 19.219], [3.876, 1.23, 18.773], [0.332, 0.218, 16.842], [4.049, 5.517, 17.327], [3.991, 4.123, 21.063], [7.49, 4.122, 21.072], [9.399, 5.258, 16.242], [2.246, 6.61, 22.836], [0.967, 8.39, 17.81], [0.487, 4.126, 21.075], [7.487, 2.649, 22.458], [9.377, 8.918, 15.336], [5.816, 5.581, 19.239], [9.237, 6.609, 22.843], [4.178, 6.873, 18.728], [0.68, 1.403, 18.682], [3.75, 8.692, 17.834], [5.372, 0.804, 16.767], [2.241, 5.774, 19.183], [2.241, 3.802, 22.884], [7.492, 1.397, 20.872], [2.221, 9.438, 16.56], [3.996, 6.652, 20.878], [0.48, 1.4, 20.877], [0.628, 2.851, 17.291], [5.74, 5.241, 21.36], [0.485, 9.372, 21.078], [7.491, 6.65, 20.881], [5.589, 3.479, 15.611], [3.986, 9.371, 21.071], [9.236, 3.801, 22.892], [2.251, 4.109, 17.72], [5.827, 4.278, 17.559], [3.989, 7.903, 22.464], [9.435, 9.192, 17.4], [0.488, 7.905, 22.471], [9.238, 5.242, 21.368], [9.25, 5.432, 19.253], [5.739, 1.358, 22.824], [7.488, 7.902, 22.468], [3.987, 1.397, 20.872], [0.692, 5.45, 17.164], [7.49, 9.369, 21.073], [5.739, 6.607, 22.837], [5.03, 8.254, 13.842], [0.486, 2.654, 22.462], [5.627, 0.197, 19.224], [5.739, 10.485, 21.355], [0.49, 6.652, 20.886], [9.236, 9.053, 22.896], [2.236, 10.489, 21.36], [5.735, 3.8, 22.884], [7.727, 6.736, 18.738], [3.823, 1.507, 14.125], [1.175, 1.873, 14.387], [9.359, 0.388, 19.152], [2.236, 1.362, 22.828], [9.236, 10.489, 21.361], [7.473, 1.148, 18.587], [2.241, 5.242, 21.362], [6.021, 7.796, 18.07], [9.234, 1.359, 22.835], [9.156, 8.148, 19.248], [8.642, 1.9, 17.07], [4.158, 2.215, 15.831], [6.229, 6.524, 13.529], [10.067, 5.26, 13.105], [9.152, 7.114, 17.178], [8.855, 0.9, 14.517], [8.33, 8.033, 12.92], [1.398, 8.491, 14.983], [9.893, 1.788, 15.631], [4.053, 9.15, 15.459], [7.97, 9.661, 14.223], [1.244, 3.692, 14.825], [10.347, 8.027, 13.994], [2.9, 0.903, 16.861], [7.5, 5.264, 17.049], [9.778, 3.66, 15.042], [4.169, 2.982, 17.792], [6.59, 2.886, 18.657], [5.82, 4.78, 14.192], [9.698, 6.284, 14.617], [5.603, 9.345, 16.862]]}, "structure_after_r2SCAN": {"cell_angstrom": [10.5, 10.5, 28.0], "elements": "O Si O Si O O Si Si O Si O Si O O O O Si O O O O Si Si O O O Si O O O O O Si O O O O Si O O O O Si O O Si Si Si O O O Si O O Si O O O O O O Si Si O O O O O Si Si Si Si O O O O O Hf O Hf O Hf O O O O Hf O O O Hf O O O Hf Hf O O O O O Hf O O O Hf O O O O O Hf Hf Hf Hf Hf Hf O O Hf O O O O Hf Hf O Hf O O Hf O Hf O O O O Hf Hf Hf O O O O Ta O Li O O O O Ta O Li Li Ta O O O O O Li O Ta", "tags": "11000111100000111010100001100110101010001001010000001100100111111111110012121112111122121221121111122122122212211212212221221212222211112212121111111111111111111111", "positions_angstrom": [[0.326, 9.263, 12.407], [6.273, 2.365, 10.896], [5.775, 4.204, 5.365], [0.482, 7.724, 6.008], [7.397, 4.171, 7.375], [2.985, 3.639, 9.758], [5.466, 10.039, 10.868], [2.579, 6.822, 11.982], [5.261, 3.597, 11.376], [7.151, 4.893, 5.928], [1.87, 5.605, 8.244], [2.647, 4.184, 8.254], [4.549, 8.046, 6.266], [10.038, 4.964, 7.24], [6.775, 2.589, 9.4], [7.566, 5.088, 9.669], [6.738, 6.479, 9.475], [0.224, 9.252, 5.464], [7.904, 7.551, 9.148], [6.677, 8.81, 7.379], [5.261, 1.133, 11.016], [1.114, 0.074, 5.917], [10.056, 5.0, 5.609], [2.691, 8.866, 8.169], [0.391, 0.531, 7.285], [1.178, 6.562, 12.752], [2.652, 1.665, 13.194], [0.072, 7.45, 7.584], [1.223, 1.496, 5.136], [10.145, 5.851, 9.739], [10.452, 1.276, 11.813], [8.544, 4.627, 5.104], [2.647, 8.98, 9.774], [0.797, 4.043, 5.128], [2.392, 0.392, 12.273], [3.434, 2.932, 5.42], [6.748, 9.873, 9.861], [5.918, 7.465, 6.897], [4.088, 4.281, 7.519], [10.306, 6.548, 5.126], [3.61, 7.613, 12.932], [8.363, 1.619, 7.47], [0.286, 5.98, 8.264], [9.594, 3.581, 10.772], [2.669, 10.062, 5.97], [7.517, 6.915, 12.326], [9.507, 0.617, 8.092], [7.537, 9.067, 8.725], [5.611, 6.534, 8.19], [2.092, 7.518, 5.956], [8.942, 9.605, 8.197], [4.738, 3.371, 6.322], [7.732, 2.026, 11.612], [9.53, 1.229, 9.582], [7.131, 2.637, 7.86], [1.788, 3.089, 7.382], [8.563, 5.635, 11.966], [5.706, 2.26, 7.093], [6.842, 6.506, 5.96], [3.368, 5.433, 11.622], [4.138, 9.444, 10.207], [9.272, 1.998, 10.969], [3.617, 3.907, 11.233], [6.409, 6.917, 11.021], [2.751, 3.053, 12.325], [2.346, 7.598, 10.558], [5.796, 9.477, 12.336], [1.438, 10.033, 10.126], [0.958, 10.492, 11.619], [8.96, 5.04, 10.49], [1.808, 2.898, 5.744], [3.081, 8.616, 6.604], [3.152, 3.697, 15.413], [2.702, 9.151, 22.606], [2.665, 2.862, 18.915], [6.203, 9.149, 22.602], [6.736, 8.861, 15.163], [0.744, 6.881, 18.502], [7.887, 10.059, 17.211], [4.454, 2.751, 22.168], [2.686, 0.267, 18.939], [4.355, 1.433, 18.491], [0.66, 0.378, 16.597], [4.527, 5.674, 16.99], [4.456, 4.221, 20.777], [7.955, 4.22, 20.786], [9.822, 5.302, 16.084], [2.712, 6.708, 22.55], [1.35, 8.585, 17.644], [0.952, 4.224, 20.789], [7.952, 2.747, 22.172], [9.611, 9.045, 15.165], [6.244, 5.662, 18.953], [9.702, 6.707, 22.557], [4.621, 6.967, 18.454], [1.146, 1.541, 18.42], [4.163, 8.789, 17.616], [5.658, 0.939, 16.559], [2.706, 5.882, 18.888], [2.706, 3.9, 22.598], [7.957, 1.495, 20.586], [2.574, 9.609, 16.377], [4.461, 6.749, 20.592], [0.945, 1.498, 20.591], [0.967, 3.045, 17.081], [6.206, 5.338, 21.074], [0.95, 9.469, 20.792], [7.956, 6.747, 20.595], [5.966, 3.537, 15.316], [4.451, 9.469, 20.785], [9.701, 3.898, 22.606], [2.635, 4.253, 17.392], [6.213, 4.369, 17.266], [4.454, 8.0, 22.179], [9.812, 9.32, 17.204], [0.952, 8.003, 22.186], [9.703, 5.339, 21.082], [9.721, 5.512, 18.971], [6.204, 1.455, 22.538], [7.953, 7.999, 22.182], [4.452, 1.494, 20.586], [1.163, 5.655, 16.86], [7.955, 9.467, 20.788], [6.204, 6.705, 22.552], [5.223, 8.309, 13.768], [0.951, 2.751, 22.176], [6.056, 0.26, 18.942], [6.204, 10.583, 21.069], [0.955, 6.75, 20.6], [9.701, 9.15, 22.61], [2.701, 10.586, 21.075], [6.2, 3.897, 22.599], [8.15, 6.808, 18.48], [4.13, 1.512, 13.87], [1.491, 1.836, 14.285], [9.801, 0.502, 18.878], [2.701, 1.459, 22.543], [9.701, 10.587, 21.076], [7.89, 1.299, 18.354], [2.706, 5.34, 21.076], [6.466, 7.93, 17.879], [9.699, 1.456, 22.549], [9.552, 8.249, 19.012], [8.988, 2.183, 16.881], [4.488, 2.341, 15.533], [6.409, 6.584, 13.505], [10.182, 5.25, 13.096], [9.6, 7.2, 16.971], [9.131, 1.062, 14.369], [8.473, 8.113, 12.748], [1.643, 8.589, 14.867], [10.236, 1.944, 15.417], [4.327, 9.327, 15.283], [8.226, 9.775, 14.055], [1.67, 3.805, 14.27], [10.598, 8.087, 13.9], [3.219, 1.091, 16.642], [7.927, 5.321, 16.852], [10.233, 3.804, 14.728], [4.499, 3.166, 17.431], [6.755, 2.913, 18.45], [6.052, 4.79, 13.882], [9.828, 6.391, 14.488], [5.972, 9.49, 16.714]]}, "run_times": ["melt and quench of 2 cells with the learned potential PET-MAD, 64 runs (164 atoms): 1,994 to 6,087 s each on 4 vCPUs (AMD EPYC, Intel Xeon).", "r²SCAN relaxation, 128 runs (164 atoms): 133 to 857 s each on 16 vCPUs (AMD EPYC, Intel Xeon).", "HSE06 single point, 4 runs (164 atoms): 592 to 781 s each on 16 vCPUs (AMD EPYC, Intel Xeon)."]}